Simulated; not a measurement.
{"formula": "Er5C2Br9", "space_group": "P2_1/c", "property": "orbital make-up of the electronic states", "method": {"name": "r²SCAN+rVV10, with Löwdin's projections of the states", "program": "our DFT code", "known_error": "In our tests on 61 crystals, our DFT code and VASP agreed within 0.05 eV on a centre and 1 point on a share nine times in ten, but another choice of orbitals often changes a share by 10 to 60% of itself, and typically moves a centre by 0.1 eV, or by 0.3 for an early metal's d and 0.7 for a metal's p."}, "notes": ["Our DFT code projects the states on free atoms' orbitals, made orthogonal by Löwdin's method, and our own script averages over energy, so counts and shares are approximate.", "A shell's centre is the mean energy of the middle 80% of its filled states, over all its element's atoms, and its marks are the means around their 10% and 90% points. Its count includes its share of the bonds, so a formally empty shell has one too.", "Energies are from the valence-band top, and states are counted down to −17 eV. A shell may have gaps between its marks, so its centre is a mean and needn't be a level. Weight in a distant band can pull a mark far out, and the centre too.", "The shares of the highest filled and the lowest empty state are means over any states that are degenerate with them. Those within 0.3 eV can differ, since a flatter band nearby can outweigh that state.", "The rest of the states lies in shells that aren't named, such as most elements' outer s, or in no orbital, as between the atoms. Most metals' empty p shells aren't projected on, so their neighbours' counts and shares take in part of that weight.", "The d shell of Er is wide enough to take in part of the neighbours' states, so its weight in the filled states can be too high.", "These states are calculated without spin–orbit coupling, which would split Br 4p.", "The remaining notes are on the crystal's structure and ground state.", "Er is calculated as trivalent, with its 4f electrons held in the core, so their moment and levels are left out. Its PAW file is pslibrary's, regenerated with an added f projector that was set by agreement with VASP."], "caution": "The crystal's structure or ground state is in some doubt; see the notes after the results.", "structure": {"cell": {"a": 9.664, "b": 16.108, "c": 13.1, "beta": 121.3}, "sites": [["Er", "4e", 0.0018, 0.0565, 0.2628], ["Er", "4e", 0.0107, 0.6623, 0.7217], ["Er", "4e", 0.1647, 0.042, 0.0361], ["Er", "4e", 0.2192, 0.6864, 0.5539], ["Er", "4e", 0.3628, 0.5576, 0.8123], ["C", "4e", 0.072, 0.5294, 0.6697], ["C", "4e", 0.129, 0.589, 0.6182], ["Br", "4e", 0.086, 0.1993, 0.1712], ["Br", "4e", 0.0953, 0.0682, 0.6503], ["Br", "4e", 0.1016, 0.6911, 0.1406], ["Br", "4e", 0.2897, 0.1765, 0.9688], ["Br", "4e", 0.3092, 0.6827, 0.94], ["Br", "4e", 0.3116, 0.5676, 0.4429], ["Br", "4e", 0.317, 0.059, 0.4607], ["Br", "4e", 0.4775, 0.0659, 0.2397], ["Br", "4e", 0.484, 0.1821, 0.7457]], "relaxed_in": "r²SCAN+rVV10", "starting_structure": "a measured one from the Crystallography Open Database"}, "values": {"filled_shells": {"Er 5d": {"electrons_per_atom": 1.9, "centre_eV": null, "lower_mark_eV": null, "upper_mark_eV": -0.3}, "C 2p": {"electrons_per_atom": 3.3, "centre_eV": null, "lower_mark_eV": null, "upper_mark_eV": -0.3}, "Br 4p": {"electrons_per_atom": 5.3, "centre_eV": -3.73, "lower_mark_eV": -5.0, "upper_mark_eV": -2.6}}, "shares_within_0.3_eV_of_the_valence_band_top_percent": {"Er 5d": 52, "C 2p": 38, "Br 4p": 7, "the rest": 2}, "shares_within_0.3_eV_of_the_conduction_band_bottom_percent": {"Er 5d": 90, "Br 4p": 4, "C 2p": 3, "the rest": 4}, "shares_of_the_highest_filled_state_percent": {"Er 5d": 50, "C 2p": 40, "Br 4p": 8, "the rest": 3}, "shares_of_the_lowest_empty_state_percent": {"Er 5d": 90, "Br 4p": 4, "C 2p": 3, "the rest": 4}}, "ground_state": {"method": "r²SCAN+rVV10", "program": "our DFT code", "energy_above_hull_meV_per_atom": 0, "magnetic_order_without_4f_moments": "none"}, "notes_on_the_results": {"notes": ["Part of Er 5d lies far down, among the s bands, which pull its lower mark down to −12.9 eV, and can pull its centre too, which comes out at −4.05 eV, so neither is given as a value.", "Part of C 2p lies far down, among the s bands, which pull its lower mark down to −8.1 eV, and can pull its centre too, which comes out at −3.37 eV, so neither is given as a value.", "The remaining notes are on the crystal's structure and ground state.", "At its size, the gap in r²SCAN+rVV10 is typically 20 to 40% too narrow, by our tests, and can be under half the real one."]}, "run_times": {"this_property": ["Our DFT code, r²SCAN+rVV10 single point with density of states (64 atoms, 3×3×3 k-mesh, 120-point k-mesh for the density of states): 9.0 min on 16 vCPUs (AMD EPYC)."]}}